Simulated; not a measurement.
{"film": "amorphous In₂O₃", "defect": "one Cl in place of an O", "series": "Cl atoms in place of O in amorphous In₂O₃, from site to site", "method": "Plane-wave PAW DFT in our DFT code, at the one k-point (¼, ¼, ¼) and at the film's own fixed lattice. r²SCAN found the structures, with the middle of a smooth cutoff at 330 eV in the searches and then at 540 eV. HSE06, DD-PBE0 and HISS are single points at those structures, at 510 eV. DD-PBE0 has 1/ε∞ = 0.243 of exact exchange, by the film's calculated ε∞, and HISS is a double range-separated hybrid. An even number of electrons was relaxed without spin, and then tested for a lower magnetic state in r²SCAN, but not in the hybrids. \"HSE06, relaxed\" is no single point, but has each structure converged again in HSE06. At each charge DFT relaxed starting structures about the site. Where a first round of those gave a form of the wanted sort, with an even number of electrons, a learned potential proposed more. The lowest form of that sort was taken, which needn't be the lowest in the cell. Where hops were searched, it then settled, step by step, into any lower minimum that it reaches with its charge kept, either over less than 0.2 eV or, if that minimum is no hop away, by a way no higher than its lowest hop. The film wasn't annealed about it. At +1 it's the ion Cl⁻ at the chosen O's site, or within 2.5 Å of it. At −1, r²SCAN searched for a form that traps two further electrons on metals, of which one lies within 4.2 Å of that site or of the ion. Where there is none, or the level (+1/−1) lies over the conduction edge, it's a shallow donor as far as this search shows, and any such trap is at most metastable. Its starts had the ion at or beside its site, so that form and level are for an ion that has had no time to diffuse away. Parting into a neutral vacancy and a distant ion is often lower, and is estimated apart, where both were calculated. That adds the vacancy's formation energy to that of the added ion that is its cell's lowest in r²SCAN, with no interaction or barrier. Charge 0 wasn't searched, since all three traps of one electron that we tested gave it to the band in a larger cell. A formation energy has the Fermi level at the same method's conduction edge, counts Cl from ½Cl₂ and O from ½O₂ at rest, and has Kumagai and Oba's correction for a charge's images. A level (q/q′) is the Fermi level at which those charges' lowest forms tie. Unless they say otherwise, levels are counted from the same method's conduction edge in the perfect cell, with its atoms at rest, so a positive one is in the band. The valence edge is that cell's highest filled level, and a level under it means that the holes would rather be in the band. Two charges' forms may lie at different places, and what is calculated from both then includes the energy of that move. The edges are from a 2×2×2 mesh through Γ. Electrons that spread over more than a quarter of the atoms are the band's, and give no value. Atoms' charges and spins, lengths and harmonic wavenumbers are r²SCAN's, the last with all but the defect's own atoms held. A free energy adds the ideal gases, those atoms' modes and an O₂'s spin states, less the chosen O's three modes for each O of the film that those atoms include or replace, and no other change in the film's vibrations or edges. To see whether the glass itself had relaxed, each of r²SCAN's forms was undone and relaxed, which can miss a gain. A form one hop away wasn't, and may include one. It's the end of a hop that was recorded, and others may end lower. In, Ga and Zn count as bonded to O, F or N within 2.65, 2.35 and 2.5 Å, and to Cl within 0.35 more. Two anions are bonded within 2.1 Å, or 2.3 with Cl. A metal's count of O leaves out an added O₂. Its bond to O is broken or made if it passes that length by 0.15 Å on both sides. Coordinates are in Å from the middle of the defect's anions, or from the O that has most of a lone hole, as are a form's distances to the chosen site and to other forms. The film's change leaves out any atom that is added or taken out, with its bonds.", "film's_making": "The film is modelled by 7 cubic, periodic and stoichiometric cells of 180 atoms, with no surface and no hydrogen of their own. A learned potential cooled each from a melt, at 30 K/ps from 1,900 to 700 K, at no pressure. Most compositions were cooled more slowly, but those like this one then tend to crystallise. 5 more of this film's cells were dropped for beginning to crystallise. r²SCAN relaxed the cells to zero pressure, though a cube keeps a shear stress of about 1 GPa, and aged them: it put a vacancy (neutral, and +2) or a proton at each O, or a hydride beside each metal atom, relaxed, undid that and relaxed again, and kept any form that was over 0.04 eV lower with no O–O or metal–metal bond. A wider search can still find lower ones. A sputtered or ALD film isn't made so, and its structure may differ.", "known_errors": "At 30 sites of ten such defects in three compositions, r²SCAN's search was repeated with up to twice the starts and other random shakes. Of their 55 forms, 51 kept their energy within 0.05 eV. The other four differed by 0.3 to 0.5 eV (20 to 35% of r²SCAN's mean gap), two each way, so a search can miss a lower form. The two that fell were among the five traps beside F or Cl, so the level (+1/−1) may well be too high, there by 0.15 eV. In cells four times as large, relaxed again in r²SCAN at the lower cutoff and with no new search, 55 formation energies moved by 0.13 eV, and 39 levels by 0.12 (root mean squares; both about 9% of that gap). Those of charged added O, of two holes and of two trapped electrons moved by up to 0.5. At the same structures, 16 r²SCAN levels differed in VASP by 0.04 eV, and 47 formation energies by 0.08 (root mean squares; 3 and 6% of that gap). At 15 sites this defect's formation energy at +1 was higher there, by 0.13 eV (9%) on average, for a reason that we haven't traced. From each method's conduction edge, 27 two-electron levels of added O, and of N, F or Cl in an O's place, lay on average 0.60 eV higher in r²SCAN than in the RPA with G₀W₀'s edge, and 0.42 higher in HSE06 (20 and 14% of G₀W₀'s gap). DD-PBE0's and HISS's differed from the RPA's by 2 and 4% of it (root mean squares).", "lab_check": "No energy or level of this defect in an amorphous film was compared with a measurement, so those and their trends with composition are unchecked. In crystals, the enthalpies of making ZnCl₂, GaCl₃ and InCl₃ from their metals' oxides and Cl₂, with O₂ given off, were compared with measured ones, at 298 K and with r²SCAN's harmonic modes. HSE06's were 0.06 eV off for each Cl (a root mean square; 25% of these small enthalpies), within our bar of 0.2 eV, r²SCAN's 28%, DD-PBE0's 24% and HISS's 9%. HSE06's changes between metals were off by 12% of the measured changes, within our bar of 50%. None has dispersion, which would lower these open crystals, so errors may cancel there. HSE06's gap of amorphous InGaZnO₄ is 21% under measured ones, and DD-PBE0's and HISS's are 8 to 9% over.", "cell": {"atoms": "In72 O108", "side_Å": 13.46, "film's_density_g/cm³": 6.77}, "site": "cell 3, site 153 (In4), an O that was chosen at random, apart from its cell's others", "that_O_in_the_perfect_film": {"its_metals_(and_how_many_O_each_has)": "In at 2.10 Å (6 O), In at 2.18 Å (5 O), In at 2.21 Å (6 O), In at 2.22 Å (6 O)", "Bader_charge_e": -1.28, "electron's_potential_energy_over_the_mean_at_O_eV": -0.24, "atoms_within_3.5_Å_of_it_xyz": "O 0.00 0.00 0.00; In 0.37 2.07 -0.13; In 1.44 -0.56 1.53; In -2.14 0.01 0.56; In -0.03 -1.11 -1.92; O -2.05 -1.44 -1.17; O 0.90 1.30 2.29; O 1.88 0.18 -2.06; O -1.65 2.04 1.06; O -1.87 -1.69 1.66; O 1.10 -2.77 -1.28; O 3.07 -1.01 0.26; O -0.37 2.52 -2.13; O 0.99 -2.56 1.89; O -3.04 1.09 -1.12; O 2.52 2.37 -0.26"}, "cell's_gap_eV": {"r²SCAN": 0.95, "HSE06": 1.92, "DD-PBE0": 2.54, "HISS": 2.86, "HSE06, relaxed": 2.01}, "calculated_static_permittivity_in_the_correction": 15.9, "charges": [{"charge": "+1", "starting_structures": "25", "it_is": "a chloride ion", "its_anions": [{"atom": "Cl", "its_metals_(and_how_many_O_each_has)": "In at 2.42 Å (4 O), In at 2.72 Å (6 O), In at 2.75 Å (5 O)", "Bader_charge_e": -0.61}], "from_the_chosen_site_Å": 0.5, "film's_change": {"furthest_move": "In by 1.81 Å", "move_over_0.5_Å": "4 In and 6 O", "bonds_broken": "7 In–O", "bonds_made": "7 In–O"}, "atoms_within_3.5_Å_xyz": "Cl 0.00 0.00 0.00; In 1.16 1.99 -0.74; O -1.51 -1.65 1.53; In 0.45 -1.07 -2.46; In 1.85 -0.55 1.96; O 1.32 1.41 2.21; O 2.09 0.49 -2.14; O -1.57 -1.83 -1.89; O -2.58 1.06 -1.37; O -2.10 1.95 1.40; In -2.57 0.04 1.93; O 1.46 -2.63 -1.45; O 3.32 -0.83 0.23; O 1.43 -2.59 1.77; In -0.33 2.69 2.13", "its_own_atoms'_wavenumbers_cm⁻¹": [308, 205, 163], "formation_energy_eV": {"r²SCAN": 0.71, "HSE06": 0.83, "DD-PBE0": 1.11, "HISS": 1.17, "HSE06, relaxed": 0.85}, "of_which_the_images'_correction_in_r²SCAN_eV": 0.04, "to_add_for_a_free_energy_eV": {"against": "1 bar of Cl₂ and 0.2 bar of O₂"}}, {"charge": "−1", "starting_structures": "39, of which 39 shared their charge with a band, or had no bond to hold it", "no_form": "r²SCAN found none here, and the hybrids weren't tried."}], "levels_from_the_conduction_edge_eV": "None was found: in r²SCAN no form kept further electrons at the defect, so there it's probably a shallow donor.", "formation_energy_of_this_site's_bare_vacancy,_before_any_settling_elsewhere,_by_charge_eV": {"+2": {"r²SCAN": 1.63, "HSE06": 1.75, "DD-PBE0": 2.31, "HISS": 2.91, "HSE06, relaxed": 1.83}}, "energy_of_filling_it_from_½Cl₂,_with_electrons_at_the_conduction_edge_eV": {"from charge +2 to +1": {"r²SCAN": -0.92, "HSE06": -0.92, "DD-PBE0": -1.2, "HISS": -1.74, "HSE06, relaxed": -0.98}}, "notes": ["At charge +1, this is the form into which it settled while its hops were searched, 0.15 eV under the first search's lowest in r²SCAN. ", "At charge +1, the film doesn't go back once the defect is undone, but in r²SCAN stays 0.56 eV over where it began."], "note_on_the_runs": "A run of rough relaxations has up to four, with the time of all and the steps of the longest.", "run_times": ["rough r²SCAN relaxations of a search, in our DFT code, 32 runs (180 atoms): 123 to 2,352 s each on 4 vCPUs (AMD EPYC, AMD EPYC 9755, Intel Xeon).", "relaxations with a learned potential, and not DFT (180 atoms): 8 s on one shared H100.", "r²SCAN relaxation and single point, in our DFT code, 3 runs (180 atoms): 299 to 378 s each on 8 vCPUs (AMD EPYC 9755, Intel Xeon).", "single points in HSE06, DD-PBE0, HISS, with the search for lower states, in our DFT code, 2 runs (180 atoms): 40 to 70 s each on one H100.", "HSE06 relaxation and single point, in our DFT code, 2 runs (180 atoms): 22 to 23 s each on one H100.", "r²SCAN force constants by finite differences, in our DFT code, 3 runs (180 atoms): 343 to 1,130 s each on 8 vCPUs (AMD EPYC, AMD EPYC 9755, Intel Xeon).", "the molecule Cl₂ in each method, with its modes, in our DFT code (2 atoms): 307 s on 8 vCPUs (Intel Xeon).", "the molecule O₂ in each method, in our DFT code (2 atoms): 53 s on one H200.", "rough r²SCAN relaxations of a search, in our DFT code (180 atoms): 66 s on 8 vCPUs (AMD EPYC).", "r²SCAN relaxation and single point, in our DFT code (180 atoms): 14 s on one H200.", "single points in HSE06, DD-PBE0, HISS, with the search for lower states, in our DFT code (180 atoms): 48 s on one H200.", "HSE06 relaxation and single point, in our DFT code (180 atoms): 25 s on one H200.", "single points in r²SCAN, HSE06, DD-PBE0, HISS, with the search for lower states, in our DFT code (180 atoms): 130 s on one H200.", "single points in HSE06, with the search for lower states, in our DFT code (180 atoms): 45 s on one H200."]}